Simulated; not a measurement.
{"formula": "ZrSiS", "space_group": "P4/nmm", "property": "barrier to an atom's migration", "of": {"atom": "S", "mechanism": "vacancy", "path": "the easiest"}, "method": {"name": "r²SCAN in a supercell, on paths from nudged elastic bands in the learned potential PET-MAD", "program": "The DFT code, with UPET 0.3.1 and ASE 3.30 for the paths", "known_error": ""}, "notes": ["The barrier is the least energy, above the lowest form of one isolated vacancy, at which the hops that were found join into an endless path. The energy to make the vacancy, its binding to other defects, and zero-point motion are left out.", "The supercell has 48 atoms and repeats every 10.0 Å, with the crystal's lattice held. The vacancy is neutral, since the crystal is a metal.", "The potential's own figures and the size corrections come from structures that the learned potential PET-MAD relaxed and DFT didn't. The potential was trained on r²SCAN.", "Each energy has its own size correction, for the strain between the defect and its periodic copies, which the potential finds in a cell of 288 atoms.", "The search follows a limited number of forms and hops, and can miss a lower path.", "Fixed settings of the search for hops, unless a run says otherwise: BFGS relaxes the defect's forms to 0.015 eV/Å or for 150 steps, whichever comes first. Each hop is first relaxed halfway along, in up to 5 of the roomiest ways past the atoms in between. Only hops that may bear on a barrier, and a few more, get a band, by one of those ways. Another way gets one only if its middle lies below that band's top, so a lower way can be missed. A band starts with 5 to 9 images between its ends, and has springs of 1 eV/Å² and the improved tangent. FIRE moves it to 0.3 eV/Å or for 25 steps, and then, with its top image climbing and looser limits for the others, to 0.04 eV/Å or for 80 steps. A band that passes a resting place is split there. A top image that hasn't settled is then moved on its own, by BFGS. A hop is given up if its ends relax to other places, if over 0.12 eV/Å is left on its top image, or if an atom jumps over 2.2 Å between images. In a larger cell BFGS relaxes each form and saddle to 0.01 eV/Å or for 110 steps, with a saddle kept from moving along its unstable mode, or along its band if none is found. It counts as lost there if its fastest atom's distance to one of its 4 nearest neighbours changes by over 0.3 Å. Any band still running 120 minutes into the search is stopped, and so is any relaxation at 180 minutes.", "Fixed settings of the denser bands in PET-MAD: up to 12 hops that still have no saddle, and may decide the easiest path or the barrier that was asked for, get such bands from two starts, and keep the lower. Those have 7 to 35 images between their ends, whatever number the run has set, and springs of 5 eV/Å². FIRE moves them whole for up to 250 steps, and only then do their top images climb, by BFGS. They are given up 220 minutes into the search, and in this potential the search's other two limits on time are 180 minutes longer than usual.", "Fixed settings of DFT's correction of a hop: it takes up to 10 quasi-Newton steps, which start from the potential's force constants and move no atom over 0.2 Å. They end once the next is predicted to change the energy by under 0.02 eV, or 0.06 after the last that is allowed, and that change is added. A saddle whose first forces reach 0.15 eV/Å (rms) is also tested by a step off it, if any step is left."], "caution": "Some of these results are doubtful; see the notes after them.", "values": {"barrier_eV": 2.97, "path_crosses_the_crystal": "in the ab plane", "hops_calculated_in_DFT": [{"between": "two S sites", "length_Å": 3.21, "direction": "along ⟨221⟩", "saddle_above_the_lowest_form_eV": 2.97}], "neighbours_of_the_moving_atom": {"at_the_limiting_saddle": "2 Zr at 2.42 Å and 4 S at 3.03 Å", "nearest_other_atom_there": "Zr at 3.36 Å", "nearest_Zr_there_had_they_not_moved": "2.27 Å", "nearest_Zr_when_it_is_on_its_lattice_site": "5 at 2.66 to 2.89 Å"}, "size_correction_in_the_barrier_eV": -0.04, "by_the_learned_potential_alone": {"barrier_eV": 2.39, "energies_along_the_limiting_hop_without_size_correction_eV": [0.02, 0.63, 1.84, 2.44, 1.79, 0.6, 0.0], "limiting_hop_bows_by_Å": 0.0}}, "structure": {"origin_choice": 2, "cell": {"a": 3.549, "c": 8.146}, "sites": [["Zr", "2c", 0.25, 0.25, 0.2684], ["Si", "2a", 0.75, 0.25, 0], ["S", "2c", 0.25, 0.25, 0.6228]], "relaxed_in": "r²SCAN", "starting_structure": "a measured one from the Crystallography Open Database"}, "ground_state": {"method": "r²SCAN", "program": "dft", "energy_above_hull_meV_per_atom": 0, "magnetic_order": "none"}, "notes_on_the_results": {"notes": ["For the vacancy, DFT's energy is that of a structure which the potential relaxed and DFT didn't, since DFT's forces on it were already small.", "On the potential's vacancy and saddle, r²SCAN found forces of 0.09 eV/Å (rms). Relaxing the saddle in r²SCAN moved atoms by up to 0.03 Å. That took 1 step for the saddle.", "Of 2 candidate hops, the potential has a finished band for 1. Those with no finished band include one of 3.55 Å along a, whose roughly relaxed middle lies at 3.99 eV.", "No barrier is given for all three directions, since S's sites don't join up in all three directions by hops of up to 6.3 Å, the longest that the search follows.", "In the supercell the potential has 2.44 eV for the saddle that limits its own easiest path, and on the same structures, with no atom moved, a second potential, PET-OMat, has 2.54 eV."]}, "run_times": {"this_property": ["The learned potential PET-MAD, relaxations and nudged elastic bands for a vacancy's hops, then single points of the smaller cell in PET-OMat (47 atoms, at least 1 path, minima and saddles relaxed again with 287 atoms): 76 s on 16 vCPUs (AMD EPYC).", "The learned potential PET-MAD, finite-difference Hessian to precondition DFT's steps, 2 runs (47 atoms): 31 to 32 s each on 4 vCPUs (AMD EPYC).", "r²SCAN single point, 3 runs (47 atoms, 75 k-points): 15 to 47 s each on 16 vCPUs, summing to 90 s.", "Together these used 48 vCPU-minutes."]}}